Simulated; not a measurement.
{"formula": "La6CoIn", "space_group": "C2/m", "property": "magnetic ground state among collinear orders", "method": {"name": "r²SCAN", "program": "dft", "known_error": "On metals of V to Ni other than oxides and halides in our tests, it told rightly whether a magnet has a net moment or is an antiferromagnet in 82 of 96, made strong magnets' net moments 14% too large on average, and gave moments to 13 of 22 that have no magnetic order. Its competing phases and elements may have used any of our builds. Put on one zero, their energies agreed within 0.13 meV per atom in nine of ten, but about one magnetic run in fifty ended in another state."}, "notes": ["r²SCAN puts the magnetic metals Cr, Fe and Co too low in energy beside many of their compounds, so one that has been made can seem unstable, most of all where that element is among its competing phases."], "structure": {"cell": {"a": 8.126, "b": 10.329, "c": 6.498, "beta": 104.28}, "sites": [["La", "4i", 0.2781, 0, 0.8971], ["La", "8j", 0.1122, 0.1961, 0.2887], ["Co", "2a", 0, 0, 0], ["In", "2d", 0, 0.5, 0.5]], "relaxed_in": "r²SCAN", "starting_structure": "a calculated one from the Alexandria database"}, "values": {"magnetic_order": "none", "kind_of_order_is_decided_in_this_method": true, "net_moment_μB_per_formula_unit": 0.0}, "ground_state": {"method": "r²SCAN", "program": "dft", "energy_above_hull_meV_per_atom": 85}, "notes_on_the_results": {"notes": ["No lower state came from starting with parallel or opposed spins."]}}